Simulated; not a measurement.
{"formula": "EuAgBi", "space_group": "P6_3/mmc", "property": "optical response and colour of a metal", "method": {"name": "r²SCAN+rVV10", "program": "dft", "known_error": "In our tests on 21 metals, its reflectance near 633 nm missed the measured one by 4 percentage points in the median, but by 19 to 28 in copper, TiN and AuAl₂, and in an earlier test by 38 in VN."}, "notes": ["The spectrum is that of independent particles, without local fields or spin–orbit coupling. The free electrons' damping isn't calculated, but taken as 0.1 eV. The transitions between bands are smeared by 0.1 eV, and their lifetimes, which would smooth peaks and dips, are left out.", "A reflectance is a flat surface's at normal incidence, and the colour is that of its mirror reflection in daylight. They and ε are means over polarisations. The film is free-standing and has that mean ε, and the sunlight is AM1.5G. The sphere is far smaller than the wavelength, and a value for a range is a mean over photon energy.", "The lowest plasmon is taken as the first energy at which ε₁ rises through zero with an ε₂ under 2, or under 5 if that zero is sharp. The strongest peak of energy loss can lie far higher. Over 8 eV ε₁ often grazes zero, so the plasmon can be many eV wide, and another zero could have counted. Its energy hasn't been tested against measurement.", "The remaining notes are on the crystal's structure and ground state.", "A real form can lie above another if it is made at high pressure or temperature. DFT can also misrank two forms, as r²SCAN puts rutile above anatase, and hcp Co above bcc.", "r²SCAN can make the volume of a compound of divalent Eu 5% too small."], "caution": "The crystal's structure or ground state is in some doubt; see the notes after the results.", "values": {"unscreened_plasma_energy_of_free_electrons_eV": 1.62, "least_unscreened_plasma_energy_over_polarisations_eV": 1.15, "polarisation_of_plasmon_and_onset": "across c", "lowest_plasmon_eV": 11.58, "interband_onset_eV": null, "reflectance_percent": {"450 nm": 52, "550 nm": 54, "633 nm": 48, "650 nm": 47}, "permittivity_at_633_nm": {"ε1": 20, "ε2": 18}, "interband_ε2": {"0.5 eV": 16, "0.75 eV": 11, "1 eV": 11, "1.25 eV": 8.4, "1.5 eV": 8.3, "2 eV": 19, "3 eV": 14, "5 eV": 6.9}, "colour_CIELAB": {"L*": 78, "a*": -5, "b*": 1, "C*": 5}, "sunlight_absorbed_by_an_opaque_piece_percent": 55, "daylight_through_a_10_nm_film_percent": 17, "width_of_hyperbolic_range_eV": 0.0, "absorption_of_a_small_sphere_in_water_um2_per_um3": {"400 to 700 nm": 12, "700 to 1350 nm": 3.1}, "mean_interband_ε2_from_800_to_2500_nm": 11}, "structure": {"cell": {"a": 4.874, "c": 8.095}, "sites": [["Eu", "2a", 0, 0, 0], ["Ag", "2c", "1/3", "2/3", 0.25], ["Bi", "2d", "1/3", "2/3", 0.75]], "relaxed_in": "r²SCAN+rVV10", "starting_structure": "a measured one from the Crystallography Open Database"}, "ground_state": {"method": "r²SCAN+rVV10", "program": "dft", "energy_above_hull_meV_per_atom": 16, "magnetic_order": "ferromagnetic"}, "notes_on_the_results": {"notes": ["The free electrons' plasma energy is 1.62 eV (1.8 across c and 1.2 along c). The plasmon is given for light polarised across c, where the crystal conducts best. That polarisation's ε₁ first rises through zero at 0.29 eV, but with an ε₂ of 32 that is too damped to count as a plasmon. The lowest zero that is sharp, or has little loss, is the plasmon at 11.58 eV.", "Up to 8 eV, the mean ε₂ of the transitions between bands has a local peak of 28 at 2.3 eV. For light polarised across c, the ε₂ of the transitions between bands is already over 1 at 0.3 eV, the lowest energy that is looked at, so no onset is given. A clear window, in which it stays under 1 just above the plasmon, is looked for only where the plasmon lies under 5 eV.", "At 633 nm, depending on the polarisation, it reflects 47% across c and 51% along c, a contrast of 5 points by the unrounded values.", "The absorption of a small sphere of it in water has no strong, clear peak between 0.5 and 5 eV, but rises to 69 μm² per μm³ by 5 eV. The sphere's plasmon needs ε₁ near −3.5 and a small ε₂.", "From 4.41 eV to 5.16 eV, ε₁ is negative for one polarisation and positive for another, and that is the widest of several such stretches. But to count as hyperbolic it has to be larger in size than ε₂ in both, and no such range is 0.05 eV wide. Within that stretch it comes nearest at 4.72 eV, where ε is −2.6 + 9.3i across c and 0.85 + 5.3i along c.", "r²SCAN+rVV10 puts the filled d bands of Ag too high, so any transitions from them begin too low, in a true metal by some tenths of an eV. These are the figures of the magnetic order that is given, and can change much with that order. The plasma energy and colour can be far off if the moments are false. r²SCAN+rVV10 misplaces the f levels of Eu, so the transitions from or to them are unreliable.", "The remaining notes are on the crystal's structure and ground state.", "The crystal lies 16 meV per atom above another structure of this formula, one built by analogy with a form of CaAgBi, in space group P6_3mc.", "r²SCAN puts europium's filled 4f states too high, which often closes a gap, and then makes its magnetic order unreliable. In that functional the crystal's electrons nearly fill whole bands, so the real one may well be a semiconductor.", "Spin–orbit coupling takes the ground state's density of states at the Fermi level from 0.16 to 0.28 per eV per atom.", "r²SCAN+rVV10 can choose the wrong magnetic order in a metal."]}, "run_times": {"this_property": ["r²SCAN+rVV10 single point with independent-particle optics (6 atoms, 600 k-points, 70 empty bands, spin-polarised): 28 min on 4 vCPUs (AMD EPYC)."]}}